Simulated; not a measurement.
{"formula": "Ti4VAu3", "space_group": "P4/mmm", "property": "magnetic ground state among collinear orders", "method": {"name": "r²SCAN", "program": "dft", "known_error": "On metals of V to Ni other than oxides and halides in our tests, it told rightly whether a magnet has a net moment or is an antiferromagnet in 82 of 96, made strong magnets' net moments 14% too large on average, and gave moments to 13 of 22 that have no magnetic order. Its competing phases and elements may have used any of our builds. Put on one zero, their energies agreed within 0.13 meV per atom in nine of ten, but about one magnetic run in fifty ended in another state."}, "notes": ["The moments are spins alone, and a site's is that within a sphere whose radius is about 0.4 of its atom's shortest bond.", "A label such as Ti1 counts that element's sites, in the structure's order.", "The values with spin–orbit coupling rest on a further run, with no atom moved and the spins started along c. All the others leave it out.", "Moments that are too large can reverse the polarisation's sign, as they do in iron.", "In our tests r²SCAN made most magnetic metals' net moments too large, a few by over half. A weak moment can be several times too large, and even a large one may not be real."], "caution": "Some of these results are doubtful; see the notes after them.", "values": {"magnetic_order": "ferrimagnetic", "kind_of_order_is_decided_in_this_method": false, "net_moment_μB_per_formula_unit": 0.94, "magnetisation_T": 0.083, "site_moments_μB": {"Ti1": -0.14, "Ti2": [0.83, -0.83], "V": 1.1}, "spin_polarisation_at_fermi_level_percent": -6, "with_spin_orbit": {"sizes_of_spin_moments_μB": {"Ti": {"from": 0.14, "to": 0.8}, "V": 1.06}, "net_spin_moment_μB_per_formula_unit": 0.83}, "without_it_on_the_same_k_points": {"sizes_of_spin_moments_μB": {"Ti": {"from": 0.14, "to": 0.82}, "V": 1.06}, "net_spin_moment_μB_per_formula_unit": 0.83}, "list_of_orders": [{"order": "parallel spins", "energy_meV_per_magnetic_atom": 0}, {"order": "spins opposed in none of the Ti2–Ti2 pairs at 3.06 Å, all at 3.72 Å and all of the Ti2–V pairs at 5.66 Å", "energy_meV_per_magnetic_atom": 1.7}, {"order": "the ground state's order (spins opposed in none of the Ti2–Ti2 pairs at 3.06 Å, all at 3.72 Å and half of the Ti2–V pairs at 5.66 Å)", "energy_meV_per_magnetic_atom": 2.5}, {"order": "spins opposed in all of the Ti2–Ti2 pairs at 3.06 Å, all at 3.72 Å and half of the Ti2–V pairs at 5.66 Å (0.5 μB on Ti)", "energy_meV_per_magnetic_atom": 94}]}, "structure": {"cell": {"a": 3.039, "c": 14.34}, "sites": [["Ti", "2g", 0, 0, 0.1091], ["Ti", "2g", 0, 0, 0.369], ["V", "1c", 0.5, 0.5, 0], ["Au", "1d", 0.5, 0.5, 0.5], ["Au", "2h", 0.5, 0.5, 0.2339]], "relaxed_in": "r²SCAN", "starting_structure": "a calculated one from the Alexandria database"}, "ground_state": {"method": "r²SCAN", "program": "dft", "energy_above_hull_meV_per_atom": 59}, "notes_on_the_results": {"notes": ["By their coarse meshes of k-points, the list's energies can be several meV off.", "The polarisation is averaged over about 0.1 eV, and is negative since it favours the minority spin.", "The magnetic order is undecided, since the lowest states are too close to rank with confidence. One of them has opposed spins and no net moment, and the values are for another. Spins are parallel out to 3.04 Å, and opposed in all of the Ti2–Ti2 pairs at 3.76 Å and in none at 4.30 Å.", "No state is clearly lower than this one, of those found from ten collinear starts. The list's distances and energies, per magnetic atom, are from rougher runs with fewer k-points, on the structure relaxed from parallel spins. With the two compared states relaxed and with the full k-points, this state lies 1.7 meV per magnetic atom below parallel spins. The list leaves out further states, from +5.0 up. The atoms that count as magnetic here are half of the Ti and all of the V."]}}